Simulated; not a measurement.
{"formula": "LiInP2O7", "space_group": "P2_1", "property": "second-order optical susceptibility", "method": {"name": "r²SCAN perturbation theory to third order, for the electrons at low frequency with the ions held", "program": "The DFT code, with our own scripts for the figures over directions", "known_error": "In our tests on 17 crystals with gaps over 1.5 eV in r²SCAN, a main entry was typically 15% from the one measured with infrared light and at worst 3 times it, in NaNO₂, and small entries were far rougher."}, "notes": ["The response has local fields but no excitons, and keeps r²SCAN's own gap, which is about 5.0 eV on its k-mesh, though a mesh can miss the band edges.", "d is half of χ⁽²⁾, in Voigt's notation with x along a, y along b and z normal to both. Symmetry, and Kleinman's at low frequency, gives the entries that aren't listed, and all change sign in the inverted crystal.", "A powder's d is Kurtz and Perry's root mean square over orientations, which ignores phase matching. The largest d is a size, without its sign.", "Miller's ratio is the powder's d over the cube of the mean linear susceptibility.", "The remaining notes are on the crystal's structure and ground state.", "The gap in r²SCAN is typically 20 to 30% too narrow, by our tests."], "values": {"powder_d_pm_per_V": 0.17, "largest_d_with_pump_and_harmonic_polarised_alike_pm_per_V": 0.23, "light_polarised_for_that_d": "at θ = 68° from z and φ = 114° from x", "d_pm_per_V": {"d22": -0.22, "d14": 0.17, "d16": 0.03, "d23": 0.03}, "refractive_indices_for_light_polarised": {"at θ = 16° from z and φ = 0° from x": 1.602, "along b": 1.611, "at θ = 74° from z and φ = 180° from x": 1.619}, "miller_ratio_pm_per_V": 0.041}, "structure": {"cell": {"a": 4.915, "b": 8.461, "c": 7.098, "beta": 109.65}, "sites": [["Li", "2a", 0.1883, 0, 0.1676], ["In", "2a", 0.2165, 0.3579, 0.2326], ["P", "2a", 0.2012, 0.0706, 0.5776], ["P", "2a", 0.4039, 0.6771, 0.0314], ["O", "2a", 0.0682, 0.5444, 0.3697], ["O", "2a", 0.1377, 0.1524, 0.3766], ["O", "2a", 0.2101, 0.8226, 0.9934], ["O", "2a", 0.2336, 0.5234, 0.0047], ["O", "2a", 0.3658, 0.9183, 0.5802], ["O", "2a", 0.3915, 0.1751, 0.0885], ["O", "2a", 0.4051, 0.1939, 0.7365]], "relaxed_in": "r²SCAN", "starting_structure": "a calculated one from the Materials Project"}, "ground_state": {"method": "r²SCAN", "program": "dft", "energy_above_hull_meV_per_atom": 0, "magnetic_order": "none"}, "run_times": {"this_property": ["r²SCAN DFPT Raman tensors and χ⁽²⁾ with their ground state (22 atoms, 24 k-points, 45-point k-mesh for the density and further k-points of its own for the field's response): 1.8 min on 16 vCPUs (Intel Xeon)."]}}